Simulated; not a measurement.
{"formula": "RhIr5", "space_group": "Cmmm", "property": "relaxed structure and formation energy", "method": {"name": "r²SCAN", "program": "dft", "known_error": "On alloys and other crystals with few anions or none in our tests, it missed measured formation enthalpies by 0.05 eV per atom and volumes by 1.5% on average. Its competing phases and elements may have used any of our builds. Put on one zero, their energies agreed within 0.13 meV per atom in nine of ten, but about one magnetic run in fifty ended in another state."}, "notes": ["A learned potential took the relaxation's first steps, and DFT finished it. No distortion of lower symmetry was looked for, except any that an order of spins or orbitals brings, so the crystal may be unstable against one.", "The values with spin–orbit coupling rest on a further run, with no atom moved. All the others leave it out.", "The hull is built from a list of measured and predicted phases of these elements, in the same method. Most of those were relaxed by a learned potential and then loosely by DFT, which in a few left the potential's cell as it was.", "In our tests the cohesive energies of 22 transition metals missed by 0.4 eV per atom on average, and a compound carries its elements' errors in proportion.", "The states at the Fermi level are averaged over about 0.1 eV.", "A label such as Ir1 counts that element's sites, in the structure's order.", "The formation energy is relative to fcc Rh and fcc Ir."], "structure": {"cell": {"a": 3.836, "b": 11.511, "c": 3.836}, "sites": [["Rh", "2a", 0, 0, 0], ["Ir", "2c", 0.5, 0, 0.5], ["Ir", "4i", 0, 0.3317, 0], ["Ir", "4j", 0, 0.1666, 0.5]], "relaxed_in": "r²SCAN", "before_relaxation": {"source": "a calculated one from the Alexandria database", "space_group": "Cmmm", "cell": {"a": 3.866, "b": 11.628, "c": 3.863}, "sites": [["Rh", "2a", 0, 0, 0], ["Ir", "2c", 0.5, 0, 0.5], ["Ir", "4i", 0, 0.3318, 0], ["Ir", "4j", 0, 0.1668, 0.5]]}}, "values": {"formation_energy_eV_per_atom": -0.015, "energy_above_hull_meV_per_atom": 1, "cohesive_energy_eV_per_atom": 6.86, "band_gap_eV": 0.0, "states_at_fermi_level_per_eV_per_atom": 0.89, "unenhanced_sommerfeld_coefficient_mJ_per_K2_per_mol_of_atoms": 2.09, "density_g_per_cm3": 20.86, "volume_Å3_per_atom": 14.12, "magnetic_order": "none", "formation_energy_with_spin_orbit_eV_per_atom": -0.022, "band_gap_with_spin_orbit_eV": 0.0, "states_at_fermi_level_with_spin_orbit_per_eV_per_atom": 0.88, "dimensions_of_bonding": 3, "is_polar": false, "nearest_neighbours_Å": {"Ir–Ir": 2.69, "Rh–Ir": 2.71}, "neighbours": {"Rh": "12 Ir (8 at 2.71 and 4 at 2.73 Å) [cuboctahedron]", "Ir1": "8 Ir (4 at 2.71 and 4 at 2.73 Å) and 4 Rh at 2.71 Å [cuboctahedron]", "Ir2": "10 Ir at 2.69 to 2.73 Å and 2 Rh at 2.73 Å [cuboctahedron]", "Ir3": "10 Ir (2 at 2.70 and 8 at 2.71 Å) and 2 Rh at 2.71 Å [cuboctahedron]"}, "shortest_distances_of_other_pairs_Å": {"Rh–Rh": 3.84}, "lowest_mixture_of_other_formulas": [{"formula": "RhIr8", "space_group": "I4/mmm", "share_of_atoms": 0.75, "formation_energy_eV_per_atom": -0.012, "structure_is_from": "Alexandria"}, {"formula": "RhIr2", "space_group": "Immm", "share_of_atoms": 0.25, "formation_energy_eV_per_atom": -0.027, "structure_is_from": "Alexandria"}], "energy_above_that_mixture_meV_per_atom": 1}, "notes_on_the_results": {"notes": ["Another structure of this formula, one from Alexandria in space group P4/mmm, lies 5 meV per atom above the crystal, which counts as a tie, and has nearly the same volume.", "No lower state came from starting with parallel or opposed spins."]}, "run_times": {"relaxation_and_ground_state": ["The learned potential PET-MAD, first guess at the structure, which DFT may not use (6 atoms): 14 s on 4 vCPUs (AMD EPYC).", "r²SCAN single point, 18 runs: from 6 s (6 atoms, 400 k-points, light settings) to 24 s (6 atoms, 378 k-points, spin-polarised, light settings) on 4 vCPUs (Intel Xeon), summing to 4.8 min.", "r²SCAN single point, 2 runs (12 atoms, spin-polarised, light settings): 10 s (270 k-points) and 12 s (200 k-points) on 16 vCPUs (AMD EPYC).", "r²SCAN relaxation (6 atoms, 480 k-points, 5 steps): 20 s on 4 vCPUs (Intel Xeon).", "r²SCAN relaxation (6 atoms, 972 k-points, 4 steps): 12 s on 16 vCPUs (AMD EPYC).", "r²SCAN single point with band energies (6 atoms, 540 k-points, bands at 375 k-points): 7 s on 16 vCPUs (AMD EPYC).", "r²SCAN single point with density of states (6 atoms, 256 k-points, 2,048-point k-mesh for the density of states): 19 s on 4 vCPUs (Intel Xeon).", "r²SCAN+SOC single point with density of states (6 atoms, 256 k-points, 2,048-point k-mesh for the density of states): 17 s on 16 vCPUs (AMD EPYC).", "Together these used 38 vCPU-minutes."]}}